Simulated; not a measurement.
{"property": "migration barrier of a dopant or an impurity", "host": "AlN", "host_structure": "wurtzite", "guest": "La", "defect": "interstitial La", "charge": 3, "unpaired_electrons": 0, "choice_of_charge": "Only this charge was tried. It needn't be the stable one at a given Fermi level.", "definition": "The highest point of the lowest path that was found on which the guest can travel without end in at least one direction, counted from the defect's lowest form (a form is a relaxed local minimum), at a fixed charge and spin. As for diffusion in equilibrium, the path needn't pass through that form, though a guest that starts there has to get out of it first. The guest may take a host atom's site while that atom stays beside it (within 3.3 Å for the lowest form, unless the path has a lower one, and about 4.7 Å on the way, or 0.3 Å more in the larger cell). It leaves out the energy to form the defect, and any trapping at others.", "method": "Plane-wave PAW DFT in our DFT code, on the host's r²SCAN lattice, with the supercell fixed and all atoms free. Forms were relaxed from many starts and joined by climbing-image elastic bands, in r²SCAN at 420 eV, in 96 sites with one mean-value k-point. The search then went on from its low forms and hops in 300 sites with the Γ point. In all it took 152 relaxations and 121 bands in r²SCAN. r²SCAN's barrier is from single points on the deciding structures, at 520 eV with one mean-value k-point. HSE06's adds to each of those the change from r²SCAN to HSE06 in the 96-site cell, where both relaxed the forms and the bands. HSE06 had no search of its own. The barrier has no spin polarisation. Single points at 420 eV, with the searches' k-points, then tested the lowest form and the highest saddle against r²SCAN's triplet and, if that lay under 2.5 eV above, against a start with opposite spins. Warnings about magnetism can come from those. A charged cell has a uniform background, and no correction, which would nearly cancel in a barrier. There is no zero-point, thermal, spin–orbit or added dispersion term.", "known_errors": "Against measured barriers of interstitials, r²SCAN missed 13 in covalent semiconductors, mostly silicon, by 0.11 eV on average (at worst 0.75 too low); 5 of H, Li and He in TiO₂, SnO₂ and In₂O₃ by 0.42 eV on average (at worst 1.15 too low); and 10 loosely measured ones, most in nitrides, by 0.43 eV on average (at worst 1.15 too low). HSE06 did about as well. None was of a halogen or in HfO₂, ZrO₂ or Al₂O₃, and a measured barrier can include trapping or be along a harder direction. The search can miss a lower form or path. A second one, with other random starts and twice the effort, moved 3 of 97 barriers by over 0.1 eV. VASP, on the same structures, came within 0.02 eV of 18 r²SCAN barriers of closed-shell defects in hosts with a gap, on average, and 0.11 at worst.", "doubts": ["Some of these results are doubtful; see the notes after them."], "migration_barrier_eV": {"r2SCAN": 1.63, "HSE06": 1.62}, "r2SCAN_barrier_is_for_travel": "within the (0 0 1) plane", "directions": {"about": "These are r²SCAN's as relaxed, and those by extent count from form A. Directions and planes are in the conventional cell, and stand for their equivalents, which together may span more dimensions than one path does. All but the lowest had a lighter search, and so are upper bounds.", "r2SCAN_barriers_by_extent_of_travel_eV": {"within the (0 0 1) plane": 1.64, "in all three dimensions": 1.79}, "if_it_never_rests_on_a_host_site": {"r2SCAN_barrier_eV": 0.45, "from_a_form_whose_r2SCAN_energy_is_eV": 1.19, "which_is": "La 0.9 Å from a site of Al, with a displaced Al atom 2.4 Å from it. Nearest to the guest are 1 N at 2.03 Å, 1 Al at 2.35 Å and 3 N at 2.51 Å."}}, "path": {"about": "Structures and energies here are r²SCAN's as relaxed, before the final single points, and energies count from form A. A letter stands for all of a form's copies by symmetry, and a hop may be taken either way. Up to five of the lowest forms are listed, with those on the path. Other atoms than those named may lie well off their sites.", "forms": {"A": {"r2SCAN_energy_eV": 0.0, "is": "La 0.4 Å from a site of Al, with a displaced Al atom 2.8 Å from it. Nearest to the guest are 4 N at 2.19 to 2.40 Å."}, "B": {"r2SCAN_energy_eV": 0.42, "is": "La 0.5 Å from a site of Al, with a displaced Al atom 2.7 Å from it. Nearest to the guest are 4 N at 2.13 to 2.40 Å."}, "C": {"r2SCAN_energy_eV": 0.46, "is": "La 0.6 Å from a site of Al, with a displaced Al atom 2.6 Å from it. Nearest to the guest are 1 N at 2.10 Å, 3 N at 2.34 to 2.43 Å and 1 Al at 2.62 Å."}, "D": {"r2SCAN_energy_eV": 1.19, "is": "La 0.9 Å from a site of Al, with a displaced Al atom 2.4 Å from it. Nearest to the guest are 1 N at 2.03 Å, 1 Al at 2.35 Å and 3 N at 2.51 Å."}, "E": {"r2SCAN_energy_eV": 1.27, "is": "La between the sites, with a displaced Al atom 2.8 Å from it. Nearest to the guest are 1 N at 2.04 Å and 3 N at 2.42 to 2.49 Å."}, "F": {"r2SCAN_energy_eV": 1.44, "is": "La between the sites. Nearest to the guest are 3 N at 2.21 to 2.32 Å, 3 N at 2.52 to 2.70 Å and 4 Al at 2.55 to 2.74 Å."}}, "hops": [{"hop": 1, "between": ["D", "F"], "largest_moves": "La by 1.6 Å and Al by 1.1 Å", "r2SCAN_energies_along_it_eV": [1.19, 1.28, 1.41, 1.64, 1.48, 1.44], "is_the_highest": true}], "a_sequence_of_hops_that_repeats": [1, 1], "at_the_highest_saddle": "Nearest to the guest are 1 N at 2.14 Å, 4 N at 2.37 to 2.50 Å and 2 Al at 2.51 to 2.60 Å.", "r2SCAN_top_of_the_lowest_path_found_that_passes_through_A_as_relaxed_eV": 1.72}, "r2SCAN_as_relaxed_by_sites_in_the_supercell_eV": {"96": 1.37, "300": 1.64, "96, for the larger cell's form and saddle": 1.35}, "structures": {"about": "The cells are the host's r²SCAN ones. The atoms are those within 4.5 Å of the guest, in Å from it, as r²SCAN relaxed them. The saddle needn't lie beside the lowest form.", "space_group": "P6_3mc (186)", "conventional_cell_ang": [[3.107, 0.0, 0.0], [-1.553, 2.69, 0.0], [0.0, 0.0, 4.978]], "supercell_ang": [[0.0, 0.0, 14.935], [15.533, 0.0, 0.0], [-7.767, 13.452, 0.0]], "lowest_form": ["La 0.00 0.00 0.00", "N 1.67 0.96 -1.04", "N -0.25 -0.14 2.23", "N -2.02 0.70 -1.09", "N -0.40 -2.10 -1.09", "Al -1.85 -1.07 -1.86", "Al 1.38 0.80 2.44", "Al 1.41 2.65 -0.32", "Al 3.01 -0.10 -0.32", "Al -1.87 0.77 2.40", "Al -0.27 -2.01 2.40", "Al -1.86 2.55 -0.34", "Al 1.28 -2.89 -0.34", "N 1.29 2.50 1.59", "N 2.81 -0.13 1.59", "Al 1.39 0.80 -2.86", "N -0.32 -0.19 -3.28", "N -1.81 2.47 1.57", "N 1.23 -2.80 1.57", "N -0.25 3.38 -0.90", "N 2.80 -1.91 -0.90", "Al -3.52 -0.09 -0.21", "Al -1.83 -3.00 -0.21", "Al -1.86 0.96 -3.03", "Al -0.10 -2.09 -3.03", "N -3.36 -0.15 1.64", "N -1.81 -2.83 1.64", "N -3.30 -1.91 -0.97", "Al -0.26 3.41 2.20", "Al 2.82 -1.93 2.20", "N 1.29 2.57 -3.42", "N 2.88 -0.17 -3.42", "Al -0.23 3.48 -2.81", "Al 2.90 -1.94 -2.81"], "highest_saddle": ["La 0.00 0.00 0.00", "N -0.80 -0.62 1.88", "N 0.68 2.00 1.07", "N -0.84 1.20 -1.86", "N 0.78 -1.53 -1.76", "N 2.23 -0.66 0.93", "Al -0.88 -0.71 -2.24", "Al -0.90 1.38 2.01", "Al 0.86 -1.70 1.92", "Al 2.45 -0.68 -1.09", "Al 0.78 2.18 -1.59", "N 2.30 1.13 -1.61", "Al 2.32 1.18 1.63", "N -2.30 2.01 0.94", "N -2.37 -1.54 -1.68", "Al -2.38 2.08 -1.00", "Al -2.42 -1.57 1.75", "N 0.74 -3.28 0.95", "Al 0.75 -3.33 -0.98", "N -3.86 -0.65 0.95", "Al -3.89 -0.63 -0.96", "N -0.83 1.26 3.80", "Al -0.85 1.30 -3.79", "Al -0.83 -0.66 4.00", "Al 0.92 -1.64 -3.69", "N 0.84 -1.60 3.73", "N -2.34 -3.28 0.96", "Al -2.35 -3.31 -0.95", "N -0.82 -0.67 -4.05", "Al 0.76 3.85 1.55", "N 2.30 1.14 3.51", "N 0.76 3.96 -1.64", "N -3.90 1.16 -1.56", "Al -3.91 1.14 1.56", "Al 2.39 1.14 -3.56", "Al 3.87 -1.54 1.54", "N 3.83 2.04 0.95", "Al 3.86 2.06 -0.95"]}, "notes_on_the_results": {"doubts": ["In r²SCAN a form with the displaced host atom further from the guest, or the host further rearranged, lies up to 1.0 eV below the lowest compact form. It isn't the zero here, so the barrier may be too low by that much, or the defect may break up before it travels."]}, "warnings_in_any_run_including_those_set_aside": {"cutoff_below_recommended": "The cutoff of 420 eV is below the recommended 500 eV.", "neb_end_point": "The last end point is at least 0.882 eV higher than another geometry on the same side of the energy maximum, so the barrier from this end point is underestimated."}, "run_times": ["a first look at one charge, with several r²SCAN relaxations side by side, in our DFT code (97 atoms): 134 s on 16 vCPUs (AMD EPYC).", "a stretch of the search, which is many r²SCAN relaxations and elastic bands, in our DFT code, 3 runs (97 to 301 atoms): 379 to 6,139 s each on 16 vCPUs (AMD EPYC).", "r²SCAN single point, in our DFT code, 2 runs (97 atoms): 15 to 16 s each on 16 vCPUs (AMD EPYC).", "r²SCAN single point, at the higher cutoff and on the finer mesh, in our DFT code, 3 runs (301 atoms): 48 to 56 s each on 16 vCPUs (AMD EPYC).", "relaxations in r²SCAN and then in HSE06, in our DFT code (97 atoms): 64 s on 16 vCPUs (AMD EPYC).", "elastic bands in r²SCAN and then in HSE06, with their ends' relaxations, in our DFT code, 2 runs (97 atoms): 229 to 252 s each on 16 vCPUs (AMD EPYC).", "HSE06 single point, in our DFT code (97 atoms): 70 s on 16 vCPUs (Intel Xeon).", "r²SCAN single points that test a closed shell against spin-polarised states, in our DFT code, 3 runs (97 to 301 atoms): 35 to 112 s each on 16 vCPUs (AMD EPYC)."]}